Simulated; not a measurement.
{"formula": "HgCd2Te3", "space_group": "Cmc2_1", "property": "point defect", "of": {"defect": "F on Te's site", "site": ["Te", "4a", 0, 0.167, 0.374]}, "method": {"name": "HSE06 supercell at one k-point, with the atoms held where r²SCAN+rVV10 left them after a search in PBEsol, and corrected for its size", "program": "VASP 6.6.1, with our DFT code for the band gap and the permittivities, and pydefect 0.10.1 for the correction"}, "notes": ["Charges from +1 to −3 were calculated, in a supercell of 48 atoms whose images lie 11.0 Å apart. There, at one mean-value k-point, away from Γ, VASP relaxed 21 defect structures with PBEsol, and then, with r²SCAN+rVV10, the best at each charge that the defect held. A relaxation stops, often at its first step in the second functional, once it is predicted to gain under 4 meV more in the first or 8 meV in the second, and that gain is counted. One that runs out of steps may have up to 50 meV left. The size correction (after Kumagai and Oba) uses a static permittivity of 12.5 to 13.5 by axis. Of two sites it is on the one that is lowest at a charge of +1, by 0.20 eV in PBEsol. Its other charges were started only there, and on another site its levels may differ.", "Only the nearest neighbours are listed, so longer bonds may be left out.", "A shallow level's depth isn't the hybrid's own, since the model takes its mass and permittivity from the study in r²SCAN.", "The remaining notes are on the crystal's structure and ground state.", "The ground state's two gaps alone don't show whether spin–orbit coupling has inverted the bands.", "Without spin–orbit coupling, a narrow gap in r²SCAN+rVV10 of a compound of Sb, Te, Hg or Tl can be too wide as well as too narrow.", "With spin–orbit coupling a gap in r²SCAN+rVV10 is usually too narrow, unless the bands are inverted, so it needn't be nearer the real one than the gap without."], "caution": "Some of these results are doubtful; see the notes after them.", "structure": {"cell": {"a": 13.802, "b": 7.971, "c": 7.563}, "sites": [["Hg", "4a", 0, 0.1668, 0], ["Cd", "8b", 0.1669, 0.3333, 0.4988], ["Te", "4a", 0, 0.167, 0.374], ["Te", "8b", 0.1669, 0.3338, 0.8723]], "relaxed_in": "r²SCAN+rVV10", "starting_structure": "a calculated one from the Open Quantum Materials Database"}, "values": {"host_band_gap_eV": 1.06, "stable_charges": [1, 0], "transition_levels": [{"charges": "+1/0", "above_valence_band_eV": 1.06, "below_conduction_band_eV": 0.0, "kind": "shallow donor"}]}, "ground_state": {"method": "r²SCAN+rVV10", "program": "our DFT code", "energy_above_hull_meV_per_atom": 8, "magnetic_order": "none"}, "notes_on_the_results": {"notes": ["VASP then ran HSE06 on three of the defect's structures and on the perfect cell, with the atoms held. Those are the states that were stable in r²SCAN or might become so, and the hybrid hasn't tested any other charge. The valence-band top is the perfect cell's highest level, moved by r²SCAN's step from its k-point to the true top, and the gap of 1.1 eV is HSE06's by our DFT code. These values leave out spin–orbit coupling, which narrows the ground state's gap by 0.25 eV.", "As the Fermi level rises through the gap, the defect's charge goes from +1 to 0. (+1/0) is shallow: no deeper state of its electron was found, and a hydrogen-like model with a calculated band mass of 0.082 free-electron masses binds it by under 0.01 eV. No negative state was found to be stable in the gap (though −1 misses by under 0.01 eV).", "Counting from the valence-band top, the study from r²SCAN+rVV10's energies, in the same gap, has (+1/−1) at 0.77 eV.", "At a charge of +1, it has 2 Cd at 2.21 Å, where Te had 2 Cd at 2.82 Å and 2 Hg at 2.83 Å (of which 2 Hg are now 4.07 Å away), and lies 0.9 Å off the site.", "At a charge of −3 at least one starting structure didn't settle, or rearranged the whole cell, and is left out.", "Another form of this crystal is 4 meV per atom lower, so this one may be unstable to a distortion that this supercell can't hold."], "on_the_method": {"known_error": "Twenty donors' levels were 0.13 eV from measured ones on average, but the eight deeper than 0.1 eV were 0.3 off and the worst 1.2."}}, "run_times": {"this_property": ["Our DFT code, r²SCAN single point, 2 runs (12 atoms): 16 s (3×3×3 k-mesh) and 32 s (90 k-points) on 4 vCPUs (AMD EPYC).", "Our DFT code, r²SCAN single point with band energies (12 atoms, 60 k-points, bands at 70 k-points): 29 s on 16 vCPUs (AMD EPYC).", "Our DFT code, r²SCAN single point with band energies (12 atoms, 60 k-points, bands at 4 k-points): 26 s on 4 vCPUs (AMD EPYC).", "Our DFT code, HSE06 single point (12 atoms, 36 k-points): 2.9 min on 16 vCPUs (AMD EPYC).", "Our DFT code, r²SCAN single point with band energies (12 atoms, 60 k-points, bands at 4 k-points): 28 s on 4 vCPUs (AMD EPYC).", "Our DFT code, r²SCAN DFPT Γ-point phonons, permittivity and Born charges with their ground state (12 atoms, 90 k-points, further k-points of its own for the field's response): 3.2 min on 16 vCPUs (AMD EPYC).", "pydefect, finite-size charge corrections, 24 runs: 2 to 3 s each on 4 vCPUs, summing to 50 s.", "Its runs, timed or not, include those on the perfect crystal, and the semilocal search for the defect's structures."]}}